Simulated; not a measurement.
{"title": "SbH₃(g) → SbH₂* + H*, at two neighbouring atoms of a step's edge (bare Si and bare Si) on otherwise H-covered Si(001)-2×1 with unrebonded SB steps", "sort": "dissociative adsorption", "process": "epitaxy on Si from the vapour, or its doping, pretreatment or contamination", "equation": "SbH₃(g) → SbH₂* + H*", "surface": "H-covered Si(001)-2×1 with unrebonded SB steps: a strip of the top layer, three dimers long, that repeats every eight surface spacings. The steps cross its dimer rows, and each atom of their edges keeps a dangling bond. Each dangling bond bears H, except at the reacting site. The site is two neighbouring atoms of a step's edge (Si and Si), which are bare. What it costs to uncover a site isn't counted. In the equation, * marks a group on the surface.", "molecules": ["stibine"], "series": [{"series": "dissociative adsorption, as the face changes (reaction: SbH₃(g) → SbH₂* + H*; crystal: Si; cover of the other sites: H)", "what_changes": "the face", "here": "(001)-2×1 with unrebonded SB steps, at two neighbouring atoms of a step's edge (bare Si and bare Si)"}, {"series": "dissociative adsorption, as the reaction changes (crystal: Si; face: (001)-2×1 with unrebonded SB steps; cover of the other sites: H; at two neighbouring atoms of a step's edge (bare Si and bare Si))", "what_changes": "the reaction", "here": "SbH₃(g) → SbH₂* + H*"}], "method": {"slab": "The slab has 7 atomic layers, and was built at the bulk's r²SCAN+rVV10 lattice constants. Its lowest two layers are held, as is the underside's ending of H. The top's reconstruction and cover were chosen, and weren't tested against others. For this record DFT relaxed all but the 128 held atoms of the slab's 302 (Si₂₀₄H₉₈), in a periodic cell of 15.37 by 30.75 Å at 90° (4.73 nm²) that is 25 Å high.", "dft": "Plane-wave PAW DFT in our DFT code, with a cutoff of 510 eV (around which the plane waves fade out), the single k-point (0.25, 0.25), Gaussian smearing of 0.02 eV and a dipole correction. Each gas is one molecule in a box, at the same cutoff. Structures were converged on r²SCAN+rVV10's own forces, to 0.03 eV/Å unless a doubt says otherwise, by our optimiser, in which a learned potential only chooses the next point. Each energy is then a single point with a search for lower electronic states, magnetic ones included. The values in HSE06-D3(BJ), rev-vdW-DF2 and RPBE are such single points on r²SCAN+rVV10's structures, and not those methods' own minima or saddles. RPBE has no dispersion term, so can put a state that dispersion binds, as it does a large adsorbed molecule, far too high.", "search": "Paths were searched with the potential PET-MAD (PET-MAD-S 1.6, learned from r²SCAN without spin), with D3(BJ) added. From 2 choices of reacting atoms it relaxed 292 poses with the bonds half made, tried to climb from 14 of them to saddles, and drove the bonds from 30 other starts, and found 22 paths, repeats included. DFT puts this surface lowest with parallel spins on its two bare atoms, but the potential knows no spin and searched on the closed shell's structure, so a radical's route could have been missed. 3 of the lowest paths were then tried in DFT. The record gives one that runs downhill from the gas if there is one, and otherwise the lowest, preferring those without side reactions. A lower path, or another reaction altogether, may exist. Any barrier between the gas and the path's start wasn't searched for in DFT.", "zero_point_terms": "They are harmonic, from the vibrations of 13 atoms at and around the reacting bonds, with all the others held. Each is for r²SCAN+rVV10's own states, and needn't suit a method whose value is between others.", "warnings": "The optimiser's points go through the program's interface for dynamics, which can warn of a trajectory's energy whenever the search jumps to an unrelated structure. A real change of electronic state at a given structure shows against its single point, and is then listed as a doubt."}, "known_errors": ["This sort of step missed our check against measurements. Against 3 measured activation energies of hydrides' and HCl's sticking on Si(001) and Ge(001), with zero-point terms added and the lowest of our mechanisms for each, r²SCAN+rVV10 was off by 0.33 eV on average (98% of their mean size), and too low in each. On the same structures the error was 0.26 eV (77%) in HSE06-D3(BJ), 0.21 eV (62%) in rev-vdW-DF2, 0.19 eV (57%) in RPBE. An apparent activation energy of sticking is only a rough measure of the saddle's energy from the gas.", "In 94 random steps of this kind, a second search with two to four times the tries found a path more than 0.1 eV lower, or one with no barrier, in 6, where barriers averaged 1.0 eV. Six slower ones hadn't ended, and neither search can find a mechanism that wasn't among its routes.", "On our structures, mostly of non-metals, VASP's single points repeated 133 of r²SCAN+rVV10's barriers to 0.008 eV on average (1% of their mean size), and 159 reaction energies to 0.012 eV (1%). A finer k-mesh moved such values by under 0.01 eV on average (under 1%), and by 0.17 eV at most.", "Energies are electronic ones, extrapolated to no smearing, with no zero-point, thermal or entropy terms and no spin–orbit coupling. They hold for this slab and coverage, and the slab's size wasn't varied for this case."], "doubts": ["Some of these results are doubtful; see the notes after them."], "reacting_bonds": {"site_and_mechanism": "SbH₂ goes to a surface Si atom and H to the other", "bonds_to_form": ["Sb303–Si28", "H304–Si27"], "bonds_to_break": ["Sb303–H304"]}, "outcome": "No barrier was found along this path. DFT followed it downhill to the reacted state. It starts 0.16 eV below the reactants apart, with the gas's nearest atom 3.2 Å from one of the surface's. That took a rough scan of the bonds' lengths out of a shallow minimum, which rose by no more than 0.01 eV. The gas can also stay whole, as the adsorbed complex, and the barrier from that is unknown.", "values": [{"quantity": "barrier from the path's start to its end", "definition": "No saddle was found, in r²SCAN+rVV10. The other methods didn't test that.", "eV": {"r²SCAN+rVV10": 0.0}}, {"quantity": "adsorption energy", "definition": "The energy of the adsorbed complex less that of the reactants apart. It's negative where the gas binds, before it reacts. Only places near the reacting sites were searched.", "eV": {"r²SCAN+rVV10": -0.7, "HSE06-D3(BJ)": -0.99, "rev-vdW-DF2": -0.76, "RPBE": -0.1}, "agreement": "The slab's 3 methods with dispersion agree on the sign, and span 0.29 eV, or 41% of r²SCAN+rVV10's value. RPBE, without dispersion, has the same sign as r²SCAN+rVV10.", "zero_point_term_to_add_eV": {"r²SCAN+rVV10": 0.07}}, {"quantity": "reaction energy", "definition": "The energy of the path's end less that of the reactants apart. It's negative where the step releases energy. The product is the minimum in which this path ends, and may not be the lowest.", "eV": {"r²SCAN+rVV10": -2.71, "HSE06-D3(BJ)": -2.94, "rev-vdW-DF2": -2.68, "RPBE": -2.01}, "agreement": "The slab's 3 methods with dispersion agree on the sign, and span 0.26 eV, or 10% of r²SCAN+rVV10's value. RPBE, without dispersion, has the same sign as r²SCAN+rVV10.", "zero_point_term_to_add_eV": {"r²SCAN+rVV10": 0.09}}], "notes": ["The first search's path had its top at -0.24 eV from the reactants apart in r²SCAN+rVV10, and a saddle at which none of the step's bonds was clearly changing. So the search was repeated from another seed. This record gives the second path. The first's last energy is -2.72 eV."], "states": {"about": "All of these are r²SCAN+rVV10's, unless a key names another method. An atom's number is its place in the cell, and a bonded neighbour is any atom within about 1.3 times the sum of the covalent radii, which at a saddle can be a mere contact. Energies count from the surface before the step, with any arriving gas far away. Stiff vibrations are the harmonic ones above 1300 cm⁻¹, of the atoms around the reacting bonds alone. Bader's charges are left out where their basins were doubtful, and on a slab with covalent bonds between like atoms, where their signs can mislead. Löwdin's are on another scale, and are too positive by the electrons that their orbitals miss, as their mean shows. Atoms' moments are Hirshfeld's. A slab's gap and edges are those of the whole thin slab at its k-points, surface states and underside included, so they aren't the material's own. Those points omit Γ, so they can overstate even the slab's gap, and serve only to compare states. Where a molecule has no bound empty level, its LUMO is a state of its box. The dipole is the whole cell's, and is positive where its positive end is on top.", "in_order": [{"state": "the surface before the step", "is": "a minimum", "stiff_vibrations_per_cm": [2158, 2165], "bonded_neighbours_Å": {"Si27": "Si59 2.32, Si3 2.34, Si58 2.35", "Si28": "Si59 2.32, Si4 2.34, Si60 2.35"}, "loewdin_charges_e": {"Si27": 0.01, "Si28": 0.01, "mean of all atoms": 0.04}, "moments_muB": {"cell": -2.0, "Si27": -0.59, "Si28": -0.59}, "gap_eV": {"r²SCAN+rVV10": 1.11, "HSE06-D3(BJ)": 1.45}, "band_edges_from_the_vacuum_eV": {"r²SCAN+rVV10": {"highest_filled": -5.06, "lowest_empty": -3.95}, "HSE06-D3(BJ)": {"highest_filled": -5.25, "lowest_empty": -3.8}}, "dipole_e_Å": 0.43}, {"state": "the arriving gas", "is": "a molecule of SbH₃", "lengths_Å": {"Sb303–H304": 1.71}, "stiff_vibrations_per_cm": [1952, 1958, 1958], "bonded_neighbours_Å": {"Sb303": "H306 1.71, H305 1.71, H304 1.71", "H304": "Sb303 1.71"}, "loewdin_charges_e": {"Sb303": 0.31, "H304": -0.06, "mean of all atoms": 0.04}, "homo_lumo_gap_eV": {"r²SCAN+rVV10": 6.06, "HSE06-D3(BJ)": 6.45}}, {"state": "the adsorbed complex", "is": "a minimum off the path, the lowest that was found with the gas whole, which may lie at another site", "energy_eV": -0.7, "lengths_Å": {"Sb303–H304": 1.69, "Sb303–Si27": 2.7, "Sb303–Si28": 3.26}, "stiff_vibrations_per_cm": [1879, 1967, 1993, 2131, 2144], "bonded_neighbours_Å": {"Si27": "Si59 2.32, Si3 2.35, Si58 2.39, Sb303 2.70", "Si28": "Si59 2.33, Si4 2.37, Si60 2.40", "Sb303": "H305 1.69, H304 1.69, H306 1.72, Si27 2.70", "H304": "Sb303 1.69"}, "loewdin_charges_e": {"Si27": 0.04, "Si28": -0.25, "Sb303": 0.67, "H304": -0.04, "mean of all atoms": 0.04}, "gap_eV": {"r²SCAN+rVV10": 1.35, "HSE06-D3(BJ)": 1.72}, "dipole_e_Å": 0.6, "other_bonds_since_the_reactants": "Si27–Sb303 formed"}, {"state": "the path's start", "is": "no minimum, but the point from which DFT's free relaxation began, as the potential's search placed it", "energy_eV": -0.16, "lengths_Å": {"Sb303–Si28": 5.18, "H304–Si27": 3.3, "Sb303–H304": 1.71}}, {"state": "the path's end", "is": "a minimum", "energy_eV": -2.71, "lengths_Å": {"Sb303–Si28": 2.62, "H304–Si27": 1.5, "Sb303–H304": 3.76}, "stiff_vibrations_per_cm": [1892, 1935, 2148, 2153, 2163], "bonded_neighbours_Å": {"Si27": "H304 1.50, Si59 2.34, Si3 2.36, Si58 2.36", "Si28": "Si59 2.34, Si4 2.35, Si60 2.38, Sb303 2.62", "Sb303": "H306 1.71, H305 1.72, Si28 2.62", "H304": "Si27 1.50"}, "loewdin_charges_e": {"Si27": 0.14, "Si28": 0.0, "Sb303": 0.26, "H304": -0.05, "mean of all atoms": 0.04}, "gap_eV": {"r²SCAN+rVV10": 1.97, "HSE06-D3(BJ)": 2.42}, "dipole_e_Å": 0.44}]}, "structures": {"about": "Positions in Å of the reacting groups and the atoms that hold them, with the vacuum along +z. The slab is periodic in its plane, so two bonded atoms may be printed a cell apart. The minima and saddles are r²SCAN+rVV10's.", "the path's start": "Si3 8.40 15.38 15.01; Si4 10.81 15.38 15.02; Si27 7.76 13.52 13.75; Si28 11.46 13.52 13.75; Si58 5.76 13.47 12.50; Si59 9.61 13.37 12.35; Si60 13.45 13.47 12.50; Sb303 9.09 11.54 17.90; H304 8.01 12.28 16.80; H305 9.36 13.03 18.70; H306 7.79 11.19 18.97", "the path's end": "Si3 8.42 15.41 15.00; Si4 10.83 15.48 14.96; Si27 7.74 13.49 13.79; Si28 11.44 13.52 13.81; Si58 5.76 13.49 12.50; Si59 9.60 13.38 12.37; Si60 13.44 13.47 12.53; Sb303 11.26 11.92 15.88; H304 7.72 12.28 14.66; H305 10.23 13.09 16.62; H306 9.89 11.10 15.27"}, "notes_on_the_results": {"doubts": ["The total spin changes between the path's start and the path's end. The crossing between the spin states wasn't calculated, and may lie higher or slow the step.", "The total spin changes between the reactants apart and the adsorbed complex. The crossing between the spin states wasn't calculated, and may lie higher or slow the step."]}, "run_times": ["relaxations with the learned potential PET-MAD and D3(BJ) (302 atoms): 51 s on 8 vCPUs (AMD EPYC).", "r²SCAN+rVV10 relaxation in our DFT code, with the learned potential PET-MAD choosing the steps, 2 runs (302 atoms): 612 to 679 s each on 16 vCPUs (AMD EPYC).", "a run of our DFT code that needed more memory, 32 runs (302 to 306 atoms): 143 to 1,141 s each on 16 vCPUs (AMD EPYC, Intel Xeon).", "r²SCAN+rVV10 single point in our DFT code, with a search for lower electronic states, 16 runs (302 to 306 atoms): 203 to 2,653 s each on 32 vCPUs (AMD EPYC, Intel Xeon).", "r²SCAN+rVV10 single point in our DFT code, with a search for lower electronic states (302 atoms): 1,069 s on 16 vCPUs (AMD EPYC).", "search for the step's paths with the learned potential PET-MAD and D3(BJ), 2 runs (306 atoms): 2,600 to 5,679 s each on 16 vCPUs (AMD EPYC, Intel Xeon).", "r²SCAN+rVV10 relaxation in our DFT code, with the learned potential PET-MAD choosing the steps, 8 runs (302 to 306 atoms): 530 to 2,125 s each on 32 vCPUs (AMD EPYC, Intel Xeon).", "r²SCAN+rVV10 relaxation of a molecule in our DFT code, with the learned potential PET-MAD choosing the steps (4 atoms): 17 s on 8 vCPUs (AMD EPYC).", "r²SCAN+rVV10 single point of a molecule in our DFT code, with a search for lower electronic states (4 atoms): 16 s on 8 vCPUs (AMD EPYC).", "r²SCAN+rVV10 search for saddles and their ends in our DFT code, with the learned potential PET-MAD choosing the steps, 2 runs (306 atoms): 7,861 to 12,231 s each on 32 vCPUs (AMD EPYC).", "rev-vdW-DF2 single point of a molecule in our DFT code, with a search for lower electronic states (4 atoms): 13 s on 8 vCPUs (AMD EPYC).", "RPBE single point of a molecule in our DFT code, with a search for lower electronic states (4 atoms): 8 s on 8 vCPUs (AMD EPYC).", "HSE06-D3(BJ) single point of a molecule in our DFT code, with a search for lower electronic states (4 atoms): 15 s on 8 vCPUs (AMD EPYC).", "rev-vdW-DF2 single point in our DFT code, with a search for lower electronic states (302 atoms): 524 s on 32 vCPUs (AMD EPYC).", "RPBE single point in our DFT code, with a search for lower electronic states (302 atoms): 738 s on 16 vCPUs (AMD EPYC).", "HSE06-D3(BJ) single point in our DFT code, with a search for lower electronic states (302 atoms): 44 s on one H200.", "rev-vdW-DF2 single points on 4 structures in our DFT code, with a search for lower electronic states (306 atoms): 1,545 s on 32 vCPUs (AMD EPYC).", "RPBE single points on 4 structures in our DFT code, with a search for lower electronic states (306 atoms): 2,120 s on 16 vCPUs (AMD EPYC).", "HSE06-D3(BJ) single points on 4 structures in our DFT code, with a search for lower electronic states (306 atoms): 239 s on one H200.", "r²SCAN+rVV10 force constants by finite differences in our DFT code, 4 runs (306 atoms): 2,522 to 5,546 s each on 16 vCPUs (AMD EPYC, AMD EPYC 9755).", "r²SCAN+rVV10 force constants by finite differences in our DFT code (4 atoms): 52 s on 8 vCPUs (AMD EPYC).", "r²SCAN+rVV10 force constants by finite differences in our DFT code, 3 runs (302 to 306 atoms): 2,759 to 5,974 s each on 32 vCPUs (AMD EPYC, Intel Xeon).", "rev-vdW-DF2 single points on 2 structures in our DFT code, with a search for lower electronic states (306 atoms): 414 s on 32 vCPUs (Intel Xeon).", "RPBE single points on 2 structures in our DFT code, with a search for lower electronic states (306 atoms): 383 s on 16 vCPUs (AMD EPYC).", "HSE06-D3(BJ) single points on 2 structures in our DFT code, with a search for lower electronic states (306 atoms): 108 s on one H100."]}